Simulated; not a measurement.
{"property": "adsorption energy", "adsorbate": "CH3", "adsorbate_name": "methyl radical", "adsorbate_formula": "CH3", "surface": "amorphous SiO₂ with 4.1 OH per nm²", "series": ["Adsorption of CHx on amorphous SiO₂ with 4.1 OH per nm², changing the number of H", "Adsorption of the radicals CH3, NH2, OH and F on amorphous SiO₂ with 4.1 OH per nm², changing the element", "Adsorption of CH3 on hydroxylated amorphous oxides, changing the oxide", "Adsorption of CH3 on hydroxylated SiO₂, changing its form and face", "Adsorption of CH3 on the metals, nitrides and oxides that meet in selective deposition, changing the surface"], "definition": "The energy of the slab with one adsorbate, less those of the relaxed clean slab and the free adsorbate, so that a negative one means binding. It has no zero-point, thermal or spin–orbit term.", "method": "Plane-wave PAW DFT, with a dipole correction and Gaussian smearing of 0.01 eV, extrapolated to none. r²SCAN+rVV10 relaxed the slabs at a cutoff of 570 eV with the Γ point. rev-vdW-DF2, RPBE-D3, HSE06-D3 and ωB97M-V are self-consistent single points on those structures, at 510 eV (570 for ωB97M-V). D3 is the dftd3 library's, with zero damping for RPBE and Becke–Johnson damping for HSE06. The free adsorbate is in a box, at Γ. The DFT code's cutoffs are the middle of a smooth edge, and its single points have its search for lower electronic states. Its runs with the adsorbate are spin-polarised, with the total moment held. Another of this case's structures may have a partly filled band, so this one and the clean slab also had single points with a Γ-centred 3×3 mesh. Those move its energy in r²SCAN+rVV10 only by 0.00 eV, and the first mesh's values are kept. The lowest few structures were ranked again on the denser mesh, which gives the other relaxed structures' energies.", "slab": "The slab was cut from a glass that the learned potential PET-MAD-S 1.6 quenched from the melt, and that r²SCAN+rVV10 relaxed to zero stress. Its lower part is held, and the cut bonds there are capped with H or OH. That potential chose which silanols to condense, and annealed the top, and r²SCAN+rVV10 then chose among several forms. Its cell has 60 O, 29 Si and 12 H, and one adsorbate on one side, which is 0.69 per nm².", "search": "The learned potential PET-MAD with D3 proposed poses from 80 starts and 48 further moves. DFT took a few steps in 11 trials, and went on to relax 3. The search was for the whole molecule, and didn't look for its reactions, whose products may lie much lower. Starts were put in contact, so a barrier may lie between the gas and a structure here.", "known_errors": "Against 14 measured energies of small molecules on hydroxylated silica, r²SCAN+rVV10 failed our check. It missed them by 0.51 eV on average (95% of their mean), mostly binding too strongly, and changes between like cases by 0.30 eV (326%). The other methods' errors in the energies were 83% in rev-vdW-DF2, 78% in RPBE-D3, 101% in HSE06-D3 and 93% in ωB97M-V. All but one of those cases set a powder against the best site of a small patch of glass, which has deep hollows and strained Si. They leave out additions across a Si–O bond, by a rule made after the first results. On quartz, the one crystal, r²SCAN+rVV10's error was 5%. None of those adsorbates was a radical or a reactive fragment. In 76 adsorptions of molecules on silicon and, less often, its oxide and nitride, mostly weak ones, the mean differences from our values corrected to CCSD(T) were 8% (0.05 eV) for r²SCAN+rVV10, 10% for rev-vdW-DF2, 12% for ωB97M-V, 15% for RPBE-D3 and 17% for HSE06-D3. In 70 random cases, two searches that were at least as thorough as this one differed by over 0.05 eV in five (by up to 1.2 eV, or about 50%), and in a sixth only one of them found a minimum with the molecule whole. So a lower structure is missed in a few per cent or more. In 25 cases, 1.3 to 2 times the area moved the energy by 0.02 eV on average (1%), and 0.19 at most. In 27 cases on nine crystalline faces, a slab half as thick again moved it by 0.01 eV on average (1%) and 0.08 at most, but on rutile TiO₂(110) the thickness moved it by up to 0.3 eV (12%). ", "notes": ["This is one patch of 1.5 nm² of one glass, whose sites differ from each other and from other patches'. It has strained small rings, and hollows about 5 Å deep.", "The energies here count from a higher, metastable form."], "adsorption_energy_eV": {"r²SCAN+rVV10": -0.13, "rev-vdW-DF2": -0.13, "RPBE-D3": -0.15, "HSE06-D3": -0.16, "ωB97M-V": -0.14}, "agreement": "The 5 functionals agree on the sign. They span 0.03 eV, or 23% of r²SCAN+rVV10's value.", "in_r²SCAN+rVV10": {"geometry": {"about": "A bond here is a distance within 0.4 Å of the sum of two covalent radii, or 0.3 Å with H.", "binding": "No atom of it is within bonding distance of the surface, and it has no ordinary hydrogen bond.", "pair_that_comes_nearest_to_a_bond_ang": {"adsorbate C to surface Si": 3.68}, "height_of_its_lowest_C_over_the_outermost_O_ang": 0.28, "its_most_changed_bonds_free_and_adsorbed_ang": {"C–H": [[1.078, 1.08], [1.078, 1.079], [1.078, 1.079]]}, "largest_move_in_the_slab_but_for_H_ang": {"O": 0.03}, "shortest_distance_to_its_periodic_images_ang": 10.45}, "parts_of_the_energy_eV": {"straining_the_slab": 0.0, "straining_the_adsorbate": 0.0, "joining_the_two_in_those_shapes": -0.13}, "rVV10's_term_within_the_whole_eV": -0.09, "bader_charges_e": {"net_on_the_adsorbate's_atoms": 0.01}, "dipole_of_the_free_adsorbate_debye": 0.0, "shift_of_the_vacuum_level_on_adsorption_eV": 0.0, "moments_muB": {"free_adsorbate": 1.0, "clean_slab": 0.0, "slab_with_the_adsorbate": 1.0, "of_which_on_the_adsorbate_by_hirshfeld": 0.95}, "vibrations": {"about": "Harmonic and unscaled. The slab is fixed. Modes against the surface are rough, and those under 100 cm⁻¹ aren't listed.", "free_per_cm": [3295, 3294, 3111, 1401, 1401, 552], "adsorbed_per_cm": [3292, 3281, 3102, 1394, 1390, 556, 141], "change_of_zero_point_energy_on_adsorption_eV": 0.02}, "other_relaxed_structures": [{"binding": "Its C is bonded to 1 O of the surface. Within the slab 1 O–H bond opened and 1 O–H bond formed.", "closest_bonds": ["adsorbate C (which had bonds to 3 H) to surface O (which had bonds to 1 H and 1 Si), 1.45 Å"], "energy_from_the_same_zero_eV": 1.92}, {"binding": "Its C is bonded to 1 O of the surface. H came loose from the slab. Within the slab 3 O–H bonds opened and 2 O–H bonds formed.", "energy_from_the_same_zero_eV": 1.04}], "structure": {"about": "In Å, from the slab's nearest atom, with z along the outward normal.", "cell_ang": [[12.048, 0.0, 0.0], [-0.184, 12.041, 0.0], [0.0, 0.0, 28.0]], "adsorbate": ["C -3.26 -0.36 1.10", "H -4.25 -0.47 1.53", "H -2.67 0.51 1.33", "H -2.86 -1.13 0.46"], "nearest_atoms_of_the_slab": ["O 0.00 0.00 0.00", "H -0.08 0.93 -0.25", "O -6.96 0.32 0.06", "O -5.16 -0.24 -1.67", "O -2.54 3.25 -0.43", "O -4.85 2.10 -0.49", "Si -5.95 1.03 -1.00", "Si -3.75 2.86 -1.41", "H -7.33 -2.74 0.52", "O 0.02 2.85 -0.51"]}}, "orbital_levels_from_the_vacuum_eV": {"about": "A thin slab's edges differ from a thick crystal's, and may be those of either face. An empty level within 1.2 eV of the vacuum is left out.", "r²SCAN+rVV10": {"clean_slab_over_the_whole_zone": {"highest_filled": -8.15, "lowest_empty": -1.94}, "free_adsorbate": {"highest_filled": -5.86, "lowest_empty": -2.01}, "with_the_adsorbate_on_the_mesh": {"highest_filled": -5.75, "lowest_empty": -2.15, "shares_of_those_on_the_adsorbate": [0.97, 0.7]}}, "HSE06": {"clean_slab_over_the_whole_zone": {"highest_filled": -9.09, "lowest_empty": -1.75}, "free_adsorbate": {"highest_filled": -6.41, "lowest_empty": -2.01}, "with_the_adsorbate_on_the_mesh": {"highest_filled": -6.27, "lowest_empty": -1.96, "shares_of_those_on_the_adsorbate": [0.97, 0.75]}}}, "runs_below": "They are those on the slab with its adsorbate, and any that ran out of memory. The references' had like inputs, and are left out with their warnings. The first steps were stopped after six on purpose, which the DFT code can call a failure.", "run_times": ["search for poses with the learned potential PET-MAD-S 1.6.0 and D3 (105 atoms): 902 s on 16 vCPUs (Intel Xeon).", "r²SCAN+rVV10 first steps from several poses in the DFT code, 3 runs (105 atoms): 211 to 482 s each on 8 vCPUs (AMD EPYC).", "r²SCAN+rVV10 relaxation, 3 runs (105 atoms): 259 to 471 s each on 8 vCPUs (AMD EPYC).", "r²SCAN+rVV10 forces at displaced structures, for vibrations, in the DFT code (105 atoms): 1,761 s on 8 vCPUs (Intel Xeon).", "r²SCAN+rVV10 single point, 3 runs (105 atoms): 90 to 161 s each on 8 vCPUs (AMD EPYC).", "rev-vdW-DF2 and RPBE single points (105 atoms): 340 s on 8 vCPUs (Intel Xeon).", "HSE06 single point (105 atoms): 503 s on 8 vCPUs (AMD EPYC).", "run in the DFT code that needed more memory: 459 s on 8 vCPUs (Intel Xeon).", "ωB97M-V single point (105 atoms): 2,477 s on 16 vCPUs (Intel Xeon).", "r²SCAN+rVV10 single point, 3 runs (105 atoms): 467 to 510 s each on 16 vCPUs (AMD EPYC 9755)."]}